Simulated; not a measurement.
{"formula": "Nb3Si", "space_group": "I-4", "property": "surface energy and work function", "of": {"face": "(1 1 0)", "termination": "Nb, with Nb at 0.27 Å and Nb at 0.48 Å beneath it as cut"}, "method": {"name": "r²SCAN on a slab", "program": "dft", "known_error": "In our r²SCAN tests, work functions were 0.2 eV too low on average and up to 0.7 (37 faces of 16 crystals), and five elements' mean surface energies within 21% of measurement; compounds' are untested."}, "notes": ["The surface stress is rough: in our test on one face of a metal, it went from 0.8 to 1.9 N/m with the mesh and the thickness.", "The cut breaks 32.0 Nb–Nb (2.91 to 3.43 Å) and 16.0 Nb–Si (2.59 to 2.90 Å) bonds per nm², for the two new faces together.", "The slab is bare and stoichiometric. A learned potential (PET-OMat) chose its cut and starting positions, from which r²SCAN relaxed it. A reconstruction may have been missed, and no other thickness was tried."], "caution": "The crystal's structure or ground state is in some doubt; see the notes after the results.", "values": {"surface_energy_J_per_m2": 2.29, "work_function_eV": 3.71, "tensile_surface_stress_averaged_over_directions_N_per_m": 0.6, "outer_atoms_move_out_from_slab_middle_A": {"Nb": -0.26}}, "structure": {"cell": {"a": 10.294, "c": 5.145}, "sites": [["Nb", "8g", 0.0142, 0.1428, 0.2359], ["Nb", "8g", 0.0823, 0.5968, 0.0125], ["Nb", "8g", 0.1924, 0.7166, 0.4962], ["Si", "8g", 0.0264, 0.2086, 0.7324]], "relaxed_in": "r²SCAN", "starting_structure": "a calculated one from the Materials Project", "slab": {"atoms": 32, "thickness_A": 14.6, "surface_cell": {"a": 5.15, "b": 7.72, "gamma": 70.5}}}, "ground_state": {"method": "r²SCAN", "program": "dft", "energy_above_hull_meV_per_atom": 47, "magnetic_order": "none"}, "notes_on_the_results": {"notes": ["The remaining notes are on the crystal's structure and ground state.", "Another structure of this formula, a measured one (COD 2106741) in space group P4_2/n, lies 36 meV per atom below the crystal."]}, "run_times": {"this_property": ["The learned potential PET-OMat, screening and relaxations of candidate slabs, 3 runs (at most 112 atoms): from 58 s (1 face) to 3.4 min (14 faces) on 16 vCPUs (Intel Xeon), summing to 5.9 min.", "r²SCAN relaxation in a fixed cell, 4 runs (cell with vacuum): from 5.0 min (32 atoms, 49 k-points, 8 steps) to 21 min (48 atoms, 25 k-points, 12 steps) on 16 vCPUs (AMD EPYC), summing to 46 min.", "r²SCAN single point, 7 runs: from 58 s (32 atoms, 66 k-points, cell with vacuum) to 3.6 min (48 atoms, 49 k-points, cell with vacuum) on 16 vCPUs (AMD EPYC), summing to 13 min.", "Together these used 17 vCPU-hours.", "These runs were for 4 cuts of its faces together."]}}